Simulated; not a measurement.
{"material": "amorphous Mo₄₄B₂₆Zn₁₈Al₁₂", "nominal_atomic_percent": {"Al": 12.0, "B": 26.0, "Mo": 44.0, "Zn": 18.0}, "how_its_cells_were_made": "The learned potential PET-MAD-S 1.6 cooled 6 melts of about 100 atoms (starting temperature 3400 to 3600 K) at 93 to 99 K/ps, with its pressure corrected to DFT's, to 45% of their starting temperature, and then to 300 K in a few ps. VASP, in r²SCAN at one k-point, without spin, then relaxed each glass's atoms and volume at 0 K. So fast a quench leaves more disorder than a real glass has, and the composition may really crystallise or unmix.", "cell": "Number 4 of 6. One cell's values scatter about the glass's.", "atoms_in_the_cell": {"Al": 12, "B": 26, "Mo": 44, "Zn": 18}, "structure": {"method": "A learned potential's quench, relaxed in r²SCAN by VASP.", "cubic_cell_side_angstrom": 10.939, "positions_angstrom": {"Al": [[6.69, 0.31, 1.75], [0.54, 6.09, 4.9], [8.5, 9.58, 6.41], [7.2, 0.76, 4.5], [3.35, 3.69, 2.86], [6.89, 3.27, 5.29], [2.47, 10.05, 10.4], [0.44, 9.07, 8.49], [9.56, 2.3, 4.31], [9.53, 4.86, 8.75], [6.91, 7.19, 5.4], [5.14, 7.62, 3.62]], "B": [[10.14, 4.87, 0.69], [9.05, 2.49, 9.39], [4.79, 6.63, 8.28], [3.44, 2.56, 6.67], [1.84, 6.97, 1.54], [9.84, 9.69, 4.45], [1.91, 5.45, 9.06], [1.09, 1.55, 9.17], [3.56, 10.77, 5.68], [8.79, 5.19, 1.73], [7.32, 7.87, 9.96], [6.03, 3.68, 9.68], [4.39, 3.14, 5.25], [10.31, 8.41, 10.51], [3.01, 5.56, 7.65], [1.99, 4.35, 10.32], [3.27, 8.59, 4.38], [4.39, 8.35, 7.84], [1.53, 2.3, 2.4], [3.3, 4.11, 0.59], [6.1, 6.27, 7.15], [2.52, 7.76, 0.17], [2.57, 10.24, 4.01], [9.77, 8.7, 2.92], [5.91, 4.82, 0.09], [10.36, 10.11, 10.65]], "Mo": [[9.01, 6.65, 10.82], [2.61, 4.49, 5.66], [4.57, 2.16, 8.75], [2.67, 6.41, 3.61], [9.47, 7.53, 4.94], [0.02, 3.13, 10.31], [5.52, 9.51, 5.87], [5.17, 1.31, 6.26], [4.11, 6.0, 1.39], [6.93, 1.49, 10.09], [2.67, 2.17, 10.67], [8.6, 8.95, 0.99], [7.38, 3.02, 8.03], [0.85, 3.7, 3.94], [9.22, 0.17, 2.73], [10.63, 6.47, 2.4], [2.1, 3.43, 8.19], [7.54, 9.3, 3.82], [2.63, 7.54, 8.78], [10.23, 2.91, 1.89], [7.97, 6.97, 2.84], [8.11, 3.82, 10.88], [0.63, 0.52, 3.54], [5.24, 2.86, 0.8], [2.85, 1.58, 4.57], [4.68, 7.9, 10.24], [2.41, 0.59, 7.71], [3.24, 8.86, 2.05], [6.54, 8.3, 7.96], [8.85, 9.52, 9.18], [4.82, 10.49, 3.72], [5.33, 2.22, 3.38], [0.59, 9.02, 1.33], [4.07, 4.92, 9.66], [1.39, 4.65, 1.49], [5.06, 4.3, 7.19], [0.67, 6.46, 10.55], [0.8, 6.27, 7.42], [10.11, 0.8, 8.42], [2.9, 0.55, 1.97], [9.05, 0.94, 0.21], [6.84, 5.77, 9.2], [4.18, 6.95, 6.12], [0.96, 8.66, 4.02]], "Zn": [[6.55, 6.73, 0.73], [2.44, 8.98, 6.51], [4.65, 0.26, 0.04], [5.04, 5.1, 4.31], [0.24, 10.43, 6.12], [5.86, 8.89, 1.65], [7.04, 0.17, 7.79], [9.18, 4.84, 4.06], [7.72, 2.45, 2.25], [0.61, 0.77, 0.73], [0.68, 1.96, 6.09], [8.09, 5.26, 6.62], [10.47, 4.1, 6.44], [4.69, 10.37, 8.53], [6.55, 9.85, 10.3], [6.59, 4.66, 2.36], [8.78, 1.49, 6.42], [9.29, 7.35, 7.72]]}}, "density": {"method": "The volume that VASP's r²SCAN gave after the learned potential's quench.", "known_error": "Against 31 measured amorphous metals it was 3% high on average, and its root-mean-square error in a change was 9%.", "g_per_cm3": 7.62}, "resistivity": {"method": "Calculated by the Kubo–Greenwood formula, in r²SCAN without spin, by our plane-wave PAW DFT code, at 500 eV on a shifted 3×3×3 mesh. The formula's delta function is broadened to a half-width of 0.1 eV at 1/e of its height. The conductivity is averaged over the axes. The structure is VASP's relaxed one, with no thermal motion, so the temperature enters only by the Fermi function. Spin–orbit coupling, localisation beyond the cell, and a real sample's impurities, voids and surfaces are left out.", "known_error": "It narrowly missed our bar on 93 measured amorphous metals with under 40% of Mn, Fe and Co. It was about 10% low on average, and the root-mean-square error of the logarithm was 26% (32% among films), against 53% for one constant. By a split made afterwards, the 71 that are based on transition metals give 21% against 28%, with 83% of clearly different pairs in the right order, where our bar is 85%. All ten that measure over 300 µΩ cm came out at 0.4 to 0.7 of that. Only one of the 93 held nitrogen, and none was a boride or phosphide of an early transition metal.", "cautions": ["Some of these results are doubtful; see the notes after them."], "at_300_k_microohm_cm": 171.0, "at_other_broadenings_microohm_cm": {"0.05 eV": 188.0, "0.2 eV": 165.0, "0.4 eV": 158.0}, "notes_on_the_results": {"cautions": ["In this cell, the program found no broadening at which the conductivity is level at 300 K.", "Among the checked alloys that were calculated at 100 to 200 µΩ cm, one constant did as well as this method (22%), so a small difference from another such alloy may not be real."]}}, "density_of_states": {"method": "Our sums over the same levels, in r²SCAN without spin, by our plane-wave PAW DFT code, each broadened by exp(−x²/s²) with s = 0.15 eV, and counting both spins.", "known_error": "It wasn't checked against measurements. A measured Sommerfeld coefficient is larger than the bare one, by the electrons' coupling to vibrations and spins.", "at_the_fermi_level_per_ev_and_atom": 0.47}, "run_times": ["r²SCAN ground state and Kubo–Greenwood sums in our DFT code (100 atoms): 120 s on 16 vCPUs (AMD EPYC)."]}